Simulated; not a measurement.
{"material": "perovskite SrTiO₃ with 3 Ba for Sr in 4 formula units, in the lowest arrangement found, as a (110) film at +2% biaxial strain", "wanted": "its permittivity, soft modes and gap, as a capacitor's dielectric", "series": ["perovskite SrTiO₃ with 3 Ba for Sr in 4 formula units, in the lowest arrangement found, as a (hkl) film at +2% biaxial strain: the film's plane changes", "perovskite SrTiO₃ with n times 1 Ba for Sr, in the lowest arrangement found, as a (110) film at +2% biaxial strain: the share changes", "perovskite SrTiO₃ with 3 Ba for Sr in 4 formula units, in the lowest arrangement found, as a (110) film under biaxial strain: the strain changes"], "method": "Plane-wave PAW DFT in VASP 6.6.1 (a patched build, r10), at 0 K and without spin, in a neutral periodic cell, SrBa₃Ti₄O₁₂. It has a cutoff of 600 eV, mostly the GW potentials, a correction for Pulay stress, and 16 k-points, moved a quarter of a step off Γ. The learned potential PET-MAD searched for distortions from 33 shaken starts, and PBEsol relaxed its lowest 3 minima and went on from the lowest. Each functional relaxed the atoms and the lattice itself, and went on downhill wherever a vibration at Γ was unstable, alone or with a strain, whose stiffness was taken from the learned potential. So only distortions with this cell's period were tried. The film is a bulk cell with no surfaces, which can stretch and shear out of its plane. Its strain is counted from the stress-free cell's lattice in the same functional, made cubic at its own volume, and is positive in tension. Force constants are by central differences: along all 57 directions in PBEsol, and along the soft and polar ones (9 in r²SCAN+rVV10 and 11 in the LDA) in the others, with PBEsol's between the rest. Optical permittivities and Born charges are by perturbation theory, which VASP doesn't have for meta-GGAs. So each permittivity that is labelled r²SCAN+rVV10 has that functional's structure and forces, but PBEsol's optical part and Born charges on that structure. For fields of 1 MV/cm, the atoms are relaxed at fixed strain under the field's forces on their zero-field Born charges, with the symmetry that the field leaves. Gaps are on a finer mesh through Γ. A hybrid's is for the r²SCAN+rVV10 structure, as PBEsol's gap there plus the hybrid's change from it on a coarse mesh. The dielectric-dependent hybrid is PBE0 with its share of exact exchange set to 1 over PBEsol's mean optical permittivity there.", "definitions": "Permittivities are relative and at fixed strain, for one domain with classical ions at 0 K, and have no part from moving walls, hopping defects or carriers. a, b and c are the conventional axes of the ideal perovskite structure, as this cell deforms them. Where it shears them, values along a, b and c are along the three perpendicular directions that lie nearest to them. A mean is a third of the trace. A numerical range is for every force constant being 0.1 eV/Å² stiffer or softer, and a permittivity is given as over a value where a direction that carries a dipole is too flat to resolve. The permittivity between two fields is the change in electric displacement over the change in field, each applied to the relaxed cell. An axis's soft mode is the lowest transverse vibration that gives at least a tenth of the ions' permittivity along it, or else the one that gives most. Where several give about a tenth, a slight change in the forces can change which that is. Even with no strain, a film's plane can split equal vibrations, and so their share. A negative frequency is an imaginary one. A polar distortion is one that allows a polarisation which the ions on their ideal sites wouldn't, and may be only a dopant's off-centring. Shifts are from the nearest ideal sites, less the anions' mean shift. Their polarisation has no part from the electrons, and includes that of the atoms that move around a dopant or vacancy, which isn't ferroelectricity. Space groups hold within 0.012 Å, and coordinations are Hoppe's effective ones. A cell's framework is the bonds of the cations on Ti's sites, up to 1.3 times each one's mean length. The cell counts as its phase while it keeps most of the ideal framework's bonds, gains few others, and keeps roughly its shape, so it may be tilted, distorted, or rebuilt around a dopant.", "known_errors": ["Against measurements, where the first method is judged by marks that were set beforehand. In these checks alone, a cell with any polar distortion counts as having a 1/ε of 0, since none of the measured crystals is ferroelectric.", "1/ε of titanates and KTaO₃ at room temperature, in r²SCAN+rVV10, PBEsol and the LDA: 5 values are off by a mean 46%, 61% and 32%, or with signs −43%, −61% and −12% (mark 20%). That misses. Scored again afterwards, with each polar cell's own permittivity: 5 values are off by a mean 36%, 42% and 32%, or with signs −33%, −41% and −12%.", "1/ε of rutile, titanates and BaZrO₃ under 50 K, in r²SCAN+rVV10, PBEsol and the LDA: 6 values are off by a mean 32%, 49% and 31%, or with signs −27%, −49% and −2.7% (mark 20%). That misses.", "1/ε between undoped oxides or their axes, in r²SCAN+rVV10, PBEsol and the LDA: 20 changes are off by 23%, 24% and 26% of their mean size (mark 50%); the sign is right in 20, 20 and 20 of 20 (mark 80%). That passes. Scored again afterwards, with each polar cell's own permittivity: 20 changes are off by 24%, 26% and 26% of their mean size; the sign is right in 20, 19 and 20 of 20.", "1/ε with doping or alloying, in rutile, perovskites and MgO, where Al in rutile has only a sign, in r²SCAN+rVV10, PBEsol and the LDA: 7 changes are off by 132%, 122% and 136% of their mean size (mark 50%); the sign is right in 8, 5 and 7 of 10 (mark 80%). That misses. Scored again afterwards, with each polar cell's own permittivity: 7 changes are off by 62%, 72% and 63% of their mean size; the sign is right in 8, 6 and 7 of 10.", "Whether a crystal, alloy or strained film is ferroelectric when cold, in r²SCAN+rVV10, PBEsol and the LDA: it's right in 17, 15 and 17 of 19 (mark 80%). That passes.", "Anatase's soft mode under strain, with no measurement on strained rutile, in r²SCAN+rVV10, PBEsol and the LDA: 3 changes are off by 113%, 121% and 62% of their mean size (mark 50%); the sign is right in 3, 3 and 3 of 3 (mark 100%). That misses.", "SrTiO₃'s permittivity between ±1 MV/cm at room temperature, from a fit that is probably extrapolated, and which of two directions in rutile a field lowers more, in r²SCAN+rVV10, PBEsol and the LDA: 1 value is off by 39%, 54% and 17%, or with signs 39%, 54% and 17% (mark 30%); the sign is right in 1, 1 and 1 of 1 (mark 100%). That misses.", "Undoped oxides' soft modes at room temperature, in r²SCAN+rVV10, PBEsol and the LDA: 11 values are off by a mean 17%, 27% and 15%, or with signs −14%, −27% and −9% (mark 15%). That misses.", "Lattice constants from rutile to RuO₂, IrO₂ and SnO₂, in r²SCAN+rVV10, PBEsol and the LDA: 6 changes are off by 10%, 17% and 16% of their mean size (mark 20%); the sign is right in 6, 6 and 6 of 6 (mark 100%). That passes.", "Undoped oxides' lattice constants at room temperature, in r²SCAN+rVV10, PBEsol and the LDA: 12 values are off by a mean 0.2%, 0.3% and 1.2%, or with signs −0.2%, −0.3% and −1.2% (mark 0.5%). That passes.", "Undoped oxides' optical permittivity, which for the first method is PBEsol's on its structure, in r²SCAN+rVV10, PBEsol and the LDA: 7 values are off by a mean 15%, 16% and 15%, or with signs 15%, 16% and 15% (mark 10%). That misses.", "Undoped oxides' gaps, mostly optical ones, in HSE06, the dielectric-dependent hybrid, r²SCAN+rVV10, PBEsol and the LDA: 18 values are off by a mean 8%, 6%, 29%, 42% and 40%, or with signs −2.6%, 3.0%, −29%, −42% and −40% (mark 10%); 11 changes are off by 38%, 20%, 38%, 48% and 43% of their mean size (mark 50%); the sign is right in 10, 11, 10, 9 and 10 of 11 (mark 80%). That passes.", "Undoped SrTiO₃ is slightly ferroelectric here in r²SCAN+rVV10 and PBEsol, but not in the LDA, so a change that undoes this can raise its permittivity. The real crystal isn't polar even when cold, because of its ions' quantum motion, which is left out here.", "A ferroelectric cell's permittivity is that of one frozen domain. So a dopant or strain that makes it more polar can lower it here, and yet raise it at room temperature, by bringing the Curie point nearer. No such permittivity has a check against measurements.", "A finer k-mesh moved a soft mode's force constant by up to 0.1 eV/Å² in rutile, anatase and SrTiO₃, which is about 3% of a permittivity of 100, and 30% of one of 1,000. Equivalent axes can differ by as much. Four cases were repeated whole on finer meshes, which moved their gaps by under 1%.", "In the first 63 repeats in Quantum ESPRESSO, with other potentials, PBEsol's 1/ε differed by a median 3%. Soft crystals differed more: KTaO₃'s permittivity was about 330 here and 2,500 there, and BaO's 109 and 75.", "A doped cell is one arrangement, and not an average over them. So the arrangement, and the cell's shape, can decide the sign of a change, and of a trend with the share.", "The learned potential slightly favours polar forms. Of the first 135 cells that were searched again from another seed, two ended lower, by 1 and 4 meV per formula unit. "], "doubts": ["Some of these results are doubtful; see the notes after them."], "static_permittivity_normal_to_the_film": {"r²SCAN+rVV10": 53.3, "PBEsol": 59.1, "LDA": 86.1}, "static_permittivity_along_a_b_c": {"r²SCAN+rVV10": [48.8, 48.8, 35.3], "PBEsol": [55.0, 55.0, 39.1], "LDA": [83.4, 83.4, 45.3]}, "mean_static_permittivity": {"r²SCAN+rVV10": 44.3, "PBEsol": 49.7, "LDA": 70.7}, "principal_static_permittivities": {"r²SCAN+rVV10": [25.2, 53.3, 54.6], "PBEsol": [28.1, 59.1, 61.8], "LDA": [35.3, 86.1, 90.6]}, "optical_permittivity_along_a_b_c": {"PBEsol on the r²SCAN+rVV10 structure": [5.79, 5.79, 5.57], "PBEsol": [5.83, 5.83, 5.61], "LDA": [6.1, 6.1, 5.8]}, "normal to the film": {"static_permittivity's_numerical_range": {"r²SCAN+rVV10": [52.2, 54.4], "PBEsol": [57.7, 60.6], "LDA": [83.4, 89.0]}, "permittivity_between_fields_of_±1_MV_per_cm": {"r²SCAN+rVV10": 55.0, "PBEsol": 61.4, "LDA": 302}, "polarisation_gained_in_each_field_uC_per_cm2": {"r²SCAN+rVV10": [4.78, 4.78], "PBEsol": [5.35, 5.35], "LDA": [26.67, 26.67]}, "energy_stored_in_each_field_J_per_cm3": {"r²SCAN+rVV10": [2.43, 2.43], "PBEsol": [2.73, 2.73], "LDA": [10.85, 10.85]}}, "soft_mode_along_a_b_c_per_cm": {"r²SCAN+rVV10": [172, 172, 163], "PBEsol": [160, 160, 153], "LDA": [146, 146, 160]}, "its_share_of_the_ions'_permittivity": {"r²SCAN+rVV10": [0.11, 0.11, 0.19], "PBEsol": [0.12, 0.12, 0.2], "LDA": [0.12, 0.12, 0.2]}, "the_cell's_lowest_and_highest_optical_vibration_per_cm": {"PBEsol": [86, 770]}, "gap_eV": {"r²SCAN+rVV10": 2.77, "PBEsol": 2.35, "LDA": 2.13, "HSE06": 3.9, "dielectric-dependent hybrid": 3.96}, "dielectric-dependent_hybrid's_share_of_exact_exchange": 0.175, "space_group": {"r²SCAN+rVV10": "Pm, with a polar distortion", "PBEsol": "Pm, with a polar distortion", "LDA": "Pm, with a polar distortion"}, "a_b_c_A": {"r²SCAN+rVV10": [4.0, 4.0, 4.058], "PBEsol": [3.987, 3.987, 4.045], "LDA": [3.944, 3.944, 4.003]}, "angles_deg": {"r²SCAN+rVV10": [90.0, 90.0, 91.7], "PBEsol": [90.0, 90.0, 91.7], "LDA": [90.0, 90.0, 91.7]}, "volume_per_formula_unit_A3": {"r²SCAN+rVV10": 64.9, "PBEsol": 64.26, "LDA": 62.25}, "mean_polar_shift_of_Ti_along_a_b_c_A": {"r²SCAN+rVV10": [0.111, -0.111, -0.147], "PBEsol": [0.108, -0.108, -0.145], "LDA": [0.082, -0.082, -0.129]}, "polarisation_of_the_ions'_shifts_by_formal_charges_uC_per_cm2": {"r²SCAN+rVV10": 28.0, "PBEsol": 28.2, "LDA": 23.9}, "mean_angle_at_the_anions_that_join_octahedra_deg": {"r²SCAN+rVV10": 170.9, "PBEsol": 170.9, "LDA": 172.4}, "as_a_film": {"normal_along_a_b_c": [0.71, 0.71, 0.0], "mean_stress_in_the_plane_GPa": {"r²SCAN+rVV10": 5.0, "PBEsol": 4.8, "LDA": 5.6}, "energy_over_the_stress-free_cell_meV_per_formula_unit": {"r²SCAN+rVV10": 41.2, "PBEsol": 38.8, "LDA": 45.0}}, "what_explains_them_in_r²SCAN+rVV10": {"by_element": {"Ba": {"mean_bond_A": 2.843, "shortest_bond_A": 2.753, "coordination": 11.8, "largest_shift_A": 0.12, "mean_PBEsol_born_charge_along_a_b_c_e": [2.77, 2.77, 2.8]}, "Sr": {"mean_bond_A": 2.799, "shortest_bond_A": 2.67, "coordination": 11.5, "largest_shift_A": 0.18, "mean_PBEsol_born_charge_along_a_b_c_e": [2.6, 2.6, 2.63]}, "Ti": {"mean_bond_A": 1.942, "shortest_bond_A": 1.845, "coordination": 4.9, "largest_shift_A": 0.23, "mean_PBEsol_born_charge_along_a_b_c_e": [6.15, 6.15, 5.69]}, "O": {"largest_shift_A": 0.06, "mean_PBEsol_born_charge_along_a_b_c_e": [-2.96, -2.96, -2.82]}}, "framework's_bonds": {"ideal": 24, "lost": 0, "new": 0}, "valence_edge": {"over_the_mean_potential_at_the_oxygen_cores_eV": 122.13, "elements'_shares": {"O": 0.99}}, "conduction_edge": {"over_the_mean_potential_at_the_oxygen_cores_eV": 124.9, "elements'_shares": {"Ti": 0.89, "O": 0.09}}}, "changes": {"from": "perovskite SrTiO₃ with 3 Ba for Sr in 4 formula units, in the lowest arrangement found, as a (110) film at 0% biaxial strain", "1000 over the static permittivity normal to the film": {"r²SCAN+rVV10": -0.5, "PBEsol": -0.2, "LDA": 1.8, "methods_agree_on_the_sign": "no"}, "1000 over the mean static permittivity": {"r²SCAN+rVV10": 7.7, "PBEsol": 6.8, "LDA": 6.6, "methods_agree_on_the_sign": "yes"}, "the permittivity between fields of ±1 MV/cm normal to the film": {"r²SCAN+rVV10": 0.3, "PBEsol": -1.7, "LDA": -12.0, "methods_agree_on_the_sign": "too close to tell"}, "the gap, in eV": {"r²SCAN+rVV10": 0.13, "PBEsol": 0.13, "LDA": 0.09, "HSE06": 0.15, "dielectric-dependent hybrid": 0.21, "methods_agree_on_the_sign": "yes"}}, "r²SCAN+rVV10_structure": {"cell_A": [[3.942, 3.942, 0.0], [4.058, -4.058, 0.0], [0.0, 0.0, -8.115]], "fractional_positions": {"Ba": "0.0000 0.0067 0.5047; 0.5000 0.5059 0.5046; 0.5000 0.5061 0.0043", "Sr": "0.0000 0.0152 0.0088", "Ti": "0.0000 0.5187 0.7652; 0.0000 0.5198 0.2588; 0.5000 0.0172 0.7657; 0.5000 0.0179 0.2589", "O": "0.0000 0.4958 0.4886; 0.0000 0.4911 0.9921; 0.2512 0.2375 0.7507; 0.5000 0.9965 0.4885; 0.2503 0.2373 0.2411; 0.5000 0.9944 0.9924; 0.2464 0.7403 0.7496; 0.2454 0.7422 0.2423; 0.7488 0.2375 0.7507; 0.7536 0.7403 0.7496; 0.7497 0.2373 0.2411; 0.7546 0.7422 0.2423"}}, "notes_on_the_results": {"doubts": ["The dopants have one of several orientations to the film, the same at every strain. In the stress-free cell, PBEsol's permittivity is 57.2 normal to this plane, and 57.2 to 96.9 over the planes that are equivalent without dopants or distortions.", "In the LDA a field of 1 MV/cm seems to switch the cell to another polarisation or form, which may even lie slightly lower, so the permittivity between the fields includes that jump, and may not be reversible.", "In r²SCAN+rVV10, PBEsol and the LDA the cell is polar, so its permittivity may be a frozen ferroelectric's, and far from that at room temperature."]}, "run_times": ["a search with the learned potential PET-MAD, 2 runs (20 atoms): 95 to 107 s each on 16 vCPUs (AMD EPYC).", "PBEsol relaxation in VASP, 8 runs (20 atoms): 146 to 537 s each on 16 vCPUs (AMD EPYC, Intel Xeon).", "PBEsol forces on displaced atoms in VASP, 8 runs (20 atoms): 1,029 to 1,445 s each on 16 vCPUs (AMD EPYC).", "r²SCAN+rVV10 relaxation in VASP, 2 runs (20 atoms): 995 to 1,012 s each on 16 vCPUs (AMD EPYC).", "PBEsol permittivity and Born charges by perturbation theory in VASP, 3 runs (20 atoms): 697 to 1,709 s each on 16 vCPUs (AMD EPYC).", "r²SCAN+rVV10 forces on displaced atoms in VASP, 8 runs (20 atoms): 607 to 1,060 s each on 16 vCPUs (AMD EPYC, Intel Xeon).", "r²SCAN+rVV10 relaxation under constant forces in VASP (20 atoms): 1,201 s on 16 vCPUs (AMD EPYC).", "r²SCAN+rVV10 levels on a fine mesh in VASP (20 atoms): 410 s on 16 vCPUs (AMD EPYC).", "PBEsol relaxation under constant forces in VASP (20 atoms): 250 s on 16 vCPUs (AMD EPYC).", "PBEsol levels on a fine mesh in VASP, 3 runs (20 atoms): 171 to 233 s each on 16 vCPUs (AMD EPYC).", "LDA relaxation in VASP, 2 runs (20 atoms): 240 to 351 s each on 16 vCPUs (AMD EPYC).", "LDA forces on displaced atoms in VASP, 4 runs (20 atoms): 236 to 806 s each on 16 vCPUs (AMD EPYC).", "LDA permittivity and Born charges by perturbation theory in VASP (20 atoms): 479 s on 16 vCPUs (AMD EPYC).", "LDA relaxation under constant forces in VASP (20 atoms): 773 s on 16 vCPUs (AMD EPYC).", "LDA levels on a fine mesh in VASP (20 atoms): 207 s on 16 vCPUs (AMD EPYC).", "HSE06 single point in VASP, 2 runs (20 atoms): 292 to 378 s each on 32 vCPUs (AMD EPYC, Intel Xeon).", "dielectric-dependent hybrid single point in VASP (20 atoms): 376 s on 32 vCPUs (AMD EPYC)."]}